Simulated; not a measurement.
{"property": "binding energies and charge levels of a defect pair", "host": "wurtzite AlN", "formula": "AlN", "space_group": "P6_3mc", "defect": "Be on a site of Al next to S on a site of N", "symbol": "Be_Al–S_N", "method": "The defects' values and the gaps are calculated by DFT, and not measured. The main ones are the hybrid HSE06's, with PBE0's and r²SCAN's beside them where those were obtained. The program is the DFT code, a plane-wave PAW code, at 420 eV, with one mean-value k-point in each supercell. In every functional the cell is held at r²SCAN's lattice, and the host's sites and the distances between them are r²SCAN's. At each charge r²SCAN relaxed many starts in the small cell (sites, bonds made or broken, spins and random moves), and the best of those in the main cell. HSE06 then relaxed the best few at the charges that might be stable, with further starts where a carrier might settle on one atom. PBE0, whose gap is wider, relaxed HSE06's lowest states again. Charged cells have Kumagai and Oba's correction (Phys. Rev. B 89, 195205), by our own code, with the static permittivity. Band edges are the perfect crystal's in the same functional, a hybrid's from a coarse mesh plus r²SCAN's change to a fine one, and they aren't shifted to the measured gap. As a check of the size, r²SCAN's lowest structures were relaxed again in the large cell. There is no spin–orbit coupling, dispersion term or vibrational energy. Each run's spin is collinear and fixed. Open shells with no net spin were tried only on dangling bonds in a covalent crystal, or where some moments had turned over by themselves. Holes on separate anions were mostly tried only with parallel spins, so their net spin is undecided.", "known_error": "Against 60 measured levels of pairs, most of them in Si and none a deep one in an oxide, this method's HSE06 missed by 0.09 eV on average and by at most 0.42, so close levels or spins may be in the wrong order, and 14 of the 60 came out metastable or at or beyond a band's edge. Against 18 measured binding energies HSE06 missed by 0.21 eV on average and by at most 0.74, nearly always binding too strongly. Other functionals' values weren't checked against measurements. Levels in wide-gap oxides and nitrides are probably less sure, since they move with the share of exact exchange. The large cell moved about 95% of r²SCAN's levels and bindings by 0.09 eV or less, though it tends to move a layered host's further. Searching 61 defects again, with three times the random moves, found a lower state in HSE06 for 5 of them, by 0.2 to 0.5 eV, and at 7 of 183 stable charges.", "definitions": "The two parts are nearest neighbours of their kinds of site, and an interstitial lies beside its partner or on an atom beside it. A binding energy is the separate parts' energy less the pair's, so it's positive where they attract. At a fixed charge the parts share it in the cheapest way that their counted states allow, which may leave a hole (h⁺) or an electron (e⁻) to the crystal. At a given Fermi level each has its own stable charge, and electrons come and go at that level. A neutral defect is the lowest of its neutral state and its charged ones with their carriers given to the crystal, at the band's edge or self-trapped. Each charge has the lowest sites, shape and spin that were found for it, so a level may join states on unlike sites. Levels are thermodynamic. Stable charges, structures and unlabelled values are HSE06's. A level at or just beyond an edge is of a localised state, and may lie inside the real gap, above all where HSE06's is too narrow. Another functional's values are for the same charges, from its own valence band, and may lie outside its own gap. They're left out where no such state was obtained in it, or its lowest isn't counted. A state isn't counted if a carrier has over 30% of its weight spread on the far half of the atoms, so shallow, hydrogen-like levels are missing, and such a donor or acceptor shows as charged across the gap. Nor is one in which the host breaks down at an extreme charge, by joining its anions with more holes than the parts bring or by further atoms leaving their sites, though most that have a milder charge's shape do count, as do most pairs with v_O at +2. Such states weren't searched in full. A state's energy is its cell's less the perfect cell's, with its electrons exchanged at the valence band's top and no reservoir for its atoms. Its nearest atoms are in Å from its middle. An atom's moment is the spin in its share of the cell, which can be a neighbour's dangling bond's. A small v is a vacancy.", "notes_with_values_in_HSE06_unless_they_name_another_method": [], "band_gap_eV": {"HSE06": 5.6, "PBE0": 6.32, "r2SCAN": 4.88}, "binding_energies": {"at_fixed_charge": [{"reaction": "Be_Al(0) + S_N(+1) → Be_Al–S_N(+1)", "binding_eV": {"HSE06": 0.77, "PBE0": 0.77, "r2SCAN": 0.78, "r2SCAN_in_the_large_cell": 0.77}}, {"reaction": "Be_Al(-1) + S_N(+1) → Be_Al–S_N(0)", "binding_eV": {"HSE06": 1.48, "PBE0": 1.48, "r2SCAN": 1.47, "r2SCAN_in_the_large_cell": 1.44}}], "by_fermi_level_in_HSE06": [{"fermi_level": "the valence band's top", "reaction": "Be_Al(0) + S_N(+1) → Be_Al–S_N(+1)", "binding_eV": {"HSE06": 0.77}}, {"fermi_level": "mid-gap", "reaction": "Be_Al(-1) + S_N(+1) → Be_Al–S_N(0)", "binding_eV": {"HSE06": 1.48}}, {"fermi_level": "the conduction band's bottom", "reaction": "Be_Al(-1) + S_N(0) → Be_Al–S_N(0) + e⁻", "binding_eV": {"HSE06": 1.17}}], "between_neutral_defects_in_HSE06": {"binding_eV": {"HSE06": 5.76}, "with_their_carriers_in_the_crystal": []}, "further_apart_in_r2SCAN": {"charge": 0, "about": "Some pairings beyond nearest neighbours, on the nearest pair's kinds of site, each relaxed once at its spin, with no search. A negative energy means that it's bound more strongly.", "pairings": [{"sites_apart_Å": 3.08, "energy_above_the_nearest_pair_eV": {"r2SCAN": 1.02}}, {"sites_apart_Å": 3.64, "energy_above_the_nearest_pair_eV": {"r2SCAN": 1.03}}, {"sites_apart_Å": 3.64, "energy_above_the_nearest_pair_eV": {"r2SCAN": 1.04}}, {"sites_apart_Å": 4.37, "energy_above_the_nearest_pair_eV": {"r2SCAN": 0.95}}, {"sites_apart_Å": 4.37, "energy_above_the_nearest_pair_eV": {"r2SCAN": 0.96}}]}}, "stable_charges_in_HSE06": [1, 0], "charge_transition_levels": [{"transition": "(+1/0)", "above_valence_band_eV": {"HSE06": 0.3, "PBE0": 0.68, "r2SCAN": -0.17, "r2SCAN_in_the_large_cell": -0.15}, "below_conduction_band_in_HSE06_eV": 5.3}], "levels_at_or_just_beyond_an_edge_in_HSE06": [{"transition": "(0/-1)", "above_valence_band_eV": {"HSE06": 5.77, "PBE0": 6.15, "r2SCAN": 5.13, "r2SCAN_in_the_large_cell": 5.12}, "below_conduction_band_in_HSE06_eV": -0.17, "below_conduction_band_in_PBE0_eV": 0.18}], "parts_alone": {"Be_Al": {"stable_charges_in_HSE06": [0, -1], "charge_transition_levels": [{"transition": "(0/-1)", "above_valence_band_eV": {"HSE06": 1.01, "PBE0": 1.39, "r2SCAN": 0.52, "r2SCAN_in_the_large_cell": 0.52}, "below_conduction_band_in_HSE06_eV": 4.58}]}, "S_N": {"stable_charges_in_HSE06": [1, 0], "charge_transition_levels": [{"transition": "(+1/0)", "above_valence_band_eV": {"HSE06": 5.29, "PBE0": 5.67, "r2SCAN": 4.65, "r2SCAN_in_the_large_cell": 4.67}, "below_conduction_band_in_HSE06_eV": 0.3}], "levels_at_or_just_beyond_an_edge_in_HSE06": [{"transition": "(0/-1)", "above_valence_band_eV": {"HSE06": 5.71, "PBE0": 6.09, "r2SCAN": 5.27, "r2SCAN_in_the_large_cell": 5.22}, "below_conduction_band_in_HSE06_eV": -0.11, "below_conduction_band_in_PBE0_eV": 0.24}]}}, "states": [{"method": "HSE06", "charge": 5, "stable_for_fermi_levels_eV": null, "net_spin_μB": 1, "structure": "One Be lies 0.91 Å from a 4-fold site of Al, with 2 N at 1.55 to 1.57 Å, 1 S at 2.08 Å and 1 Al at 2.40 Å. One S lies between the sites, with 2 N at 1.61 to 1.65 Å, 1 Be at 2.08 Å and 1 Al at 2.51 Å. A 4-fold site of N is empty, 2.47 Å from the Be and 1.61 Å from the S. Those two atoms are 2.08 Å apart. Of the host's other atoms, these have drawn together: Al–N from 3.08 to 2.03 Å and Al–N from 3.08 to 2.12 Å. Of the host's other atoms, these have drawn apart: Al–N from 1.90 to 3.16 Å. Its largest moments, in μB, are 0.37 on S, 0.18 on N and 0.15 on N.", "energy_eV": {"HSE06": -69.966}, "of_which_Kumagai_Oba_correction_eV": 4.631}, {"method": "HSE06", "charge": 4, "stable_for_fermi_levels_eV": null, "net_spin_μB": 0, "structure": "One Be lies between the sites, with 3 N at 1.57 to 1.95 Å, 1 S at 1.95 Å and 2 Al at 2.19 to 2.44 Å. One S lies 0.84 Å from a 4-fold site of Al, with 2 N at 1.66 to 1.75 Å, 1 Be at 1.95 Å and 2 Al at 2.62 to 2.67 Å. A 4-fold site of N is empty, 2.23 Å from the Be and 1.68 Å from the S. Those two atoms are 1.95 Å apart. Of the host's other atoms, these have drawn together: Al–N from 3.08 to 2.15 Å.", "energy_eV": {"HSE06": -71.116}, "of_which_Kumagai_Oba_correction_eV": 3.151}, {"method": "HSE06", "charge": 3, "stable_for_fermi_levels_eV": null, "net_spin_μB": 1, "structure": "One Be lies between the sites, with 3 N at 1.62 to 1.94 Å, 1 S at 2.00 Å and 2 Al at 2.30 to 2.39 Å. One S lies between the sites, with 1 N at 1.72 Å, 1 Be at 2.00 Å and 3 Al at 2.43 to 2.63 Å. A 4-fold site of Al is empty, 1.19 Å from the Be and 1.00 Å from the S. A 4-fold site of N is empty, 2.35 Å from the Be and 1.22 Å from the S. The two empty sites are 1.89 Å apart. Those two atoms are 2.00 Å apart. Of the host's other atoms, these have drawn together: Al–N from 3.08 to 2.18 Å. Its largest moments, in μB, are 0.47 on N and 0.26 on S.", "energy_eV": {"HSE06": -70.782}, "of_which_Kumagai_Oba_correction_eV": 1.767}, {"method": "HSE06", "charge": 2, "stable_for_fermi_levels_eV": null, "net_spin_μB": 0, "structure": "One Be lies 0.88 Å from a 4-fold site of Al, with 2 N at 1.62 Å, 1 S at 1.96 Å and 2 Al at 2.52 to 2.53 Å. One S lies between the sites, with 1 N at 1.80 Å, 1 Be at 1.96 Å and 3 Al at 2.36 to 2.55 Å. A 4-fold site of N is empty, 2.38 Å from the Be and 1.03 Å from the S. Those two atoms are 1.96 Å apart. Of the host's other atoms, these have drawn together: Al–N from 3.08 to 2.23 Å.", "energy_eV": {"HSE06": -71.24}, "of_which_Kumagai_Oba_correction_eV": 0.824}, {"method": "HSE06", "charge": 1, "stable_for_fermi_levels_eV": [0.0, 0.3], "net_spin_μB": 1, "structure": "One S lies on a 4-fold site of N, with 1 Be at 2.04 Å and 3 Al at 2.22 to 2.30 Å. One Be lies 0.52 Å from a 4-fold site of Al, with 2 N at 1.63 Å and 1 S at 2.04 Å. Those two atoms are 2.04 Å apart. Its largest moments, in μB, are 0.75 on N.", "energy_eV": {"HSE06": -71.556}, "of_which_Kumagai_Oba_correction_eV": 0.215, "nearest_atoms": ["S 0.00 1.02 -0.09", "Be 0.00 -1.02 0.09", "N 1.52 -1.56 -0.17", "N -1.52 -1.56 -0.17", "Al 1.77 2.19 0.53", "Al -1.77 2.19 0.53", "Al 0.00 1.16 -2.38", "N 0.00 -0.61 2.56"], "next_state_found": {"method": "HSE06", "higher_by_eV": {"HSE06": 0.1}, "net_spin_μB": 1, "structure": "One S lies on a 4-fold site of N, with 1 Be at 2.03 Å and 3 Al at 2.22 to 2.26 Å. One Be lies 0.50 Å from a 4-fold site of Al, with 2 N at 1.63 Å and 1 S at 2.03 Å. Those two atoms are 2.03 Å apart. Its largest moments, in μB, are 0.76 on N."}}, {"method": "HSE06", "charge": 0, "stable_for_fermi_levels_eV": [0.3, 5.6], "net_spin_μB": 0, "structure": "One S lies on a 4-fold site of N, with 1 Be at 2.11 Å and 3 Al at 2.20 to 2.24 Å. One Be lies 0.35 Å from a 4-fold site of Al, with 3 N at 1.76 Å and 1 S at 2.11 Å. Those two atoms are 2.11 Å apart.", "energy_eV": {"HSE06": -71.253}, "of_which_Kumagai_Oba_correction_eV": 0, "nearest_atoms": ["S 0.00 0.99 -0.36", "Be 0.00 -0.99 0.36", "N -1.51 -1.59 -0.33", "N 1.51 -1.59 -0.33", "N 0.00 -0.71 2.11", "Al -1.75 2.14 0.31", "Al 1.75 2.14 0.31", "Al 0.00 1.12 -2.60"], "next_state_found": {"method": "HSE06", "higher_by_eV": {"HSE06": 0.22}, "net_spin_μB": 0, "structure": "One Be lies 0.36 Å from a 4-fold site of Al, with 3 N at 1.77 Å and 1 S at 2.13 Å. One S lies on a 4-fold site of N, with 1 Be at 2.13 Å and 3 Al at 2.19 to 2.20 Å. Those two atoms are 2.13 Å apart."}}, {"method": "HSE06", "charge": -1, "stable_for_fermi_levels_eV": null, "net_spin_μB": 1, "structure": "One S lies on a 4-fold site of N, with 1 Be at 2.12 Å and 3 Al at 2.20 to 2.30 Å. One Be lies 0.33 Å from a 4-fold site of Al, with 3 N at 1.77 Å and 1 S at 2.12 Å. Those two atoms are 2.12 Å apart. Its largest moments, in μB, are 0.27 on Al.", "energy_eV": {"HSE06": -65.487}, "of_which_Kumagai_Oba_correction_eV": 0.17}, {"method": "HSE06", "charge": -2, "stable_for_fermi_levels_eV": null, "net_spin_μB": 0, "structure": "One S lies on a 4-fold site of N, with 1 Be at 2.12 Å and 3 Al at 2.20 to 2.38 Å. One Be lies 0.33 Å from a 4-fold site of Al, with 3 N at 1.76 to 1.77 Å and 1 S at 2.12 Å. Those two atoms are 2.12 Å apart. Of the host's other atoms, these have drawn together: Al–Al from 3.11 to 2.49 Å and Al–Al from 3.11 to 2.48 Å.", "energy_eV": {"HSE06": -59.265}, "of_which_Kumagai_Oba_correction_eV": 0.758}], "search": {"charges_tried": [-2, -1, 0, 1, 2, 3, 4, 5, 6], "r2SCAN_relaxations_in_the_small_cell": 520, "r2SCAN_relaxations_in_the_main_cell": 56, "HSE06_relaxations": 20}, "host_crystal": {"lattice": "relaxed in r²SCAN", "primitive_cell_Å": ["3.1066 0.0000 0.0000", "-1.5533 2.6904 0.0000", "0.0000 0.0000 4.9785"], "atoms_Å": ["Al 0.0000 1.7936 0.0010", "Al 1.5533 0.8968 2.4902", "N 0.0000 1.7936 1.9008", "N 1.5533 0.8968 4.3900"], "static_permittivity_in_r2SCAN_xx_yy_zz": [7.7, 7.7, 9.1], "supercells": {"small": {"atoms": 72, "nearest_image_Å": 9.6}, "main": {"atoms": 160, "nearest_image_Å": 12.4, "matrix": [[-4, 0, 0], [1, -2, 2], [2, 5, 0]], "k_point": [0.188, 0.145, 0.25]}, "large": {"atoms": 320, "nearest_image_Å": 15.9}}}, "run_times": ["search of many r²SCAN relaxations, four at a time, in the small cell, 13 runs (72 atoms): 371 to 1,342 s each on 16 vCPUs (AMD EPYC).", "r²SCAN relaxation, in the main cell, 62 runs: 26 to 234 s each on 8 vCPUs (AMD EPYC).", "HSE06 band edges, in the primitive cell (4 atoms): 8 s on 32 vCPUs (AMD EPYC).", "r²SCAN band edges, in the primitive cell, 2 runs (4 atoms): 6 to 10 s each on 32 vCPUs (AMD EPYC).", "HSE06 relaxation, in the main cell, 21 runs: 5 to 16 s each on one H100.", "r²SCAN relaxation, in the large cell: 29 s on 32 vCPUs (AMD EPYC).", "r²SCAN relaxation, in the large cell, 4 runs: 5 to 8 s each on one H100.", "PBE0 relaxation, in the main cell, 5 runs: 4 to 7 s each on one H100.", "PBE0 band edges, in the primitive cell (4 atoms): 9 s on 32 vCPUs (AMD EPYC)."]}